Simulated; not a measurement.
{"formula": "YInTeSe", "space_group": "R3m", "property": "surface energy and band edges", "of": {"face": "(0 1 -1 8)", "terminations": ["In, with Te at 0.88 Å beneath it as cut", "Se, with Y at 0.34 Å beneath it as cut"]}, "method": {"name": "r²SCAN+rVV10 on a slab", "program": "dft"}, "notes": ["The cut breaks 9.3 In–Se (3.49 Å), 1.9 In–Te (3.25 Å), 1.9 Y–Se (2.84 Å) and 1.9 Y–Te (3.12 Å) bonds per nm², for the two new faces together.", "The slab's two sides differ, so its energy and stress are their means, and any pair of numbers is in the order of the terminations.", "The slab is bare and stoichiometric. A learned potential (PET-OMat) chose its cut.", "The values leave out spin–orbit coupling.", "The remaining notes are on the crystal's structure and ground state.", "Without spin–orbit coupling, a narrow gap in r²SCAN+rVV10 of a compound of Sb, Te, Hg or Tl can be too wide as well as too narrow."], "caution": "Some of these results are doubtful; see the notes after them.", "values": {"mean_surface_energy_J_per_m2": null, "ionisation_energy_eV": null, "electron_affinity_eV": null}, "structure": {"cell": {"a": 4.239, "c": 23.971}, "sites": [["Y", "3a", 0, 0, 0], ["In", "3a", 0, 0, 0.1639], ["Te", "3a", 0, 0, 0.5862], ["Se", "3a", 0, 0, 0.3932]], "relaxed_in": "r²SCAN+rVV10", "starting_structure": "a calculated one from the Alexandria database", "slab": {"atoms": 40, "thickness_A": 23.2, "surface_cell": {"a": 4.24, "b": 12.64, "gamma": 90.0}}}, "ground_state": {"method": "r²SCAN+rVV10", "program": "dft", "energy_above_hull_meV_per_atom": 79, "magnetic_order": "none"}, "notes_on_the_results": {"notes": ["As cut, the slab seems to have an electric field inside, from a polar cut or from charge that passes between its sides, and it wasn't relaxed. Another termination of this face needn't have one. Such a field tilts a slab's levels, and makes its energy depend on its thickness. So its figures are unreliable, and none is given as a value."], "on_the_method": {"known_error": "None applies, since it gives no value."}}, "run_times": {"this_property": ["The learned potential PET-OMat, first guess at the structure, which DFT may not use (4 atoms): 13 s on 4 vCPUs (AMD EPYC).", "The learned potential PET-OMat, screening and relaxations of candidate slabs, 6 runs (at most 128 atoms): from 33 s (1 face) to 2.5 min (12 faces) on 16 vCPUs, summing to 5.9 min.", "r²SCAN+rVV10 single point, 19 runs: from 20 s (4 atoms, 1,820 k-points) to 11 min (80 atoms, 35 k-points, cell with vacuum) on 16 vCPUs, summing to 48 min.", "r²SCAN+rVV10 single point, 9 runs: from 17 s (4 atoms, 256 k-points) to 52 s (28 atoms, 6 k-points, cell with vacuum) on 4 vCPUs (Intel Xeon), summing to 4.9 min.", "r²SCAN+rVV10 relaxation in a fixed cell, 2 runs (9 k-points, cell with vacuum): 36 s (28 atoms, 5 steps) and 74 s (40 atoms, 6 steps) on 16 vCPUs (Intel Xeon).", "r²SCAN+rVV10 single point with band energies (40 atoms, 16 k-points, bands at 20 k-points, cell with vacuum): 2.5 min on 16 vCPUs (Intel Xeon).", "r²SCAN+rVV10 single point with band energies (4 atoms, 196 k-points, bands at 1 k-point): 9 s on 4 vCPUs (Intel Xeon).", "HSE06 single point with band energies (4 atoms, 196 k-points, bands at 1 k-point): 19 s on 16 vCPUs (Intel Xeon).", "HSE06 single point (28 atoms, 6 k-points, cell with vacuum): 2.4 min on 16 vCPUs (Intel Xeon).", "Together these used 17 vCPU-hours.", "These runs were for 9 cuts of its faces together."]}}